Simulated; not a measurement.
{"formula": "GdS2Br2", "space_group": "P-1", "property": "electric field gradients and quadrupole couplings", "method": {"name": "r²SCAN+rVV10", "program": "dft", "known_error": "In our tests on 74 crystals, none a known magnet or with a U, 83 quadrupole couplings lay typically 10% from the measured ones, but small ones can be far off, and in four salts with nearly degenerate d orbitals Fe's Mössbauer splittings were mostly 1.6 to 3 times too large."}, "notes": ["The gradients are for atoms at rest. Vzz is the tensor's principal value of largest size. A coupling is the size of eQVzz/h, for the isotope's tabulated quadrupole moment Q (Stone, IAEA, INDC(NDS)-0833, 2021). A site's number counts its element's sites in the structure's order.", "Spin–orbit coupling is left out, which can move the gradients at and beside Gd. In our tests it moved some heavy elements' by next to nothing, and Bi's in Bi₂Se₃ by over half.", "The gradient at Gd is less sure than the known error says: in our tests on three metals, Gd's was 0.4 to 1.6 times the measured one.", "The gradients are those of the magnetic state, whose order, uneven filling of the orbitals or slight distortion can give a site a gradient or an asymmetry that the structure's symmetry forbids. Where it makes a site's atoms differ, the largest is given. An NQR line leaves out the hyperfine field of that order, which would split it.", "The remaining notes are on the crystal's structure and ground state.", "The gap in r²SCAN+rVV10 is typically 20 to 30% too narrow, by our tests.", "r²SCAN+rVV10 can choose the wrong magnetic order, or give one to a crystal that really has none."], "caution": "Some of these results are doubtful; see the notes after them.", "structure": {"cell": {"a": 7.362, "b": 7.691, "c": 7.515, "alpha": 117.46, "beta": 89.3, "gamma": 118.65}, "sites": [["Gd", "2i", 0.1667, 0.3349, 0.4983], ["S", "2i", 0.0475, 0.1559, 0.7682], ["S", "2i", 0.2114, 0.9651, 0.4385], ["Br", "2i", 0.1453, 0.7187, 0.7822], ["Br", "2i", 0.413, 0.3893, 0.2164]], "relaxed_in": "r²SCAN+rVV10", "starting_structure": "a calculated one from the Alexandria database"}, "values": {"sites": {"Gd": {"Vzz_1e21_V_per_m2": 4.96, "asymmetry": 0.84, "isotope": "155Gd", "quadrupole_coupling_size_MHz": 152, "highest_NQR_line_MHz": 84.5}, "S1": {"Vzz_1e21_V_per_m2": -19.3, "asymmetry": 0.71, "isotope": "33S", "quadrupole_coupling_size_MHz": 32.4, "highest_NQR_line_MHz": 17.5}, "S2": {"Vzz_1e21_V_per_m2": -18.7, "asymmetry": 0.71, "isotope": "33S", "quadrupole_coupling_size_MHz": 31.4, "highest_NQR_line_MHz": 17.0}, "Br1": {"Vzz_1e21_V_per_m2": -8.05, "asymmetry": 0.54, "Vzz_axis": "at 90° to its shortest bond (to Gd)", "isotope": "79Br", "quadrupole_coupling_size_MHz": 60.1, "highest_NQR_line_MHz": 31.5}, "Br2": {"Vzz_1e21_V_per_m2": -9.57, "asymmetry": 0.33, "Vzz_axis": "at 86° to its shortest bond (to Gd)", "isotope": "79Br", "quadrupole_coupling_size_MHz": 71.4, "highest_NQR_line_MHz": 36.4}}}, "ground_state": {"method": "r²SCAN+rVV10", "program": "dft", "energy_above_hull_meV_per_atom": 66, "magnetic_order": "antiferromagnetic", "kind_of_order_is_decided_in_this_method": false}, "notes_on_the_results": {"notes": ["By Löwdin's projections, Br1's p orbital along the axis of Vzz holds 1.86 electrons, and the two across it 1.76 each on average; Br2's p orbital along the axis of Vzz holds 1.87 electrons, and the two across it 1.77 each on average. These counts move charge from anions to cations, so they compare only between sites with like neighbours, and to about 0.03 electron. In our tests an imbalance of under 0.2 electron followed the gradient poorly.", "Where the asymmetry is near 1, Vzz's sign and axis say little.", "The remaining notes are on the crystal's structure and ground state.", "The magnetic order is undecided, since the lowest states are too close to rank with confidence.", "The gap depends on the order: in r²SCAN+rVV10 and on the same k-points, another state, with a net moment of 7.0 μB per formula unit, has a gap that is 0.08 eV narrower."]}, "run_times": {"this_property": ["r²SCAN+rVV10 single point with electric field gradients (10 atoms, 5×5×5 k-mesh, spin-polarised): 1.7 min on 16 vCPUs (Intel Xeon).", "r²SCAN+rVV10 single point (10 atoms, 5×5×5 k-mesh, spin-polarised): 93 s on 16 vCPUs (Intel Xeon).", "Together these used 52 vCPU-minutes."]}}